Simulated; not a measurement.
{"formula": "CsH2PO4", "space_group": "P2_1/m", "property": "sound speeds, the Debye temperature, and rough estimates of the thermal conductivity", "method": {"name": "Christoffel's equation for sound, starting from the crystal as relaxed in optB86b-vdW", "program": "VASP 6.6.1", "run_in": "optB86b-vdW", "by_quantity": ["Debye temperature, longitudinal speed of sound, transverse speed of sound: optB86b-vdW, from the elastic constants"], "in_general": "The elastic constants, from strained cells in the ground state's own method, give the speeds and the Debye temperature. Cahill's model gives the conductivity of a glass, and Slack's formula a rough one for the crystal, with no scattering calculated and the anharmonicity guessed from Poisson's ratio. In our test on 51 measured crystals, with r²SCAN's elastic constants, Slack's was typically off by a factor of 2.6, either way. The ground state's own program gives the stresses. Our own scripts fit the elastic constants to them, and apply the published formulas.", "caveats": ["In the real crystal, the H of each of the shortest hydrogen bonds lies in one of two places at random. Here it lies midway between them."]}, "caution": "Some of these results are doubtful; see the notes after them.", "structure": {"cell": {"a": 4.921, "b": 6.239, "c": 7.819, "beta": 108.28}, "sites": [["Cs", "2e", 0.4762, 0.25, 0.7363], ["H", "2a", 0, 0, 0], ["H", "2e", 0.675, 0.25, 0.3569], ["P", "2e", 0.0264, 0.25, 0.2363], ["O", "2e", 0.3485, 0.25, 0.3215], ["O", "2e", 0.8927, 0.25, 0.3972], ["O", "4f", 0.0893, 0.5452, 0.8773]], "relaxed_in": "optB86b-vdW", "starting_structure": "a calculated one from the Materials Project"}, "values": {"longitudinal_sound_speed_of_a_polycrystal_in_km/s": 3.5, "shear_sound_speed_of_a_polycrystal_in_km/s": 1.86, "Debye_mean_of_the_sound_speeds_in_km/s": 1.99, "highest_sound_speed_in_any_direction_in_km/s": 5.1, "lowest_sound_speed_in_any_direction_in_km/s": 1.28, "acoustic_impedance_of_a_polycrystal_in_MRayl": 11.7, "Debye_temperature_from_the_elastic_constants_in_K": 245, "least_lattice_thermal_conductivity_at_300_K_by_Cahill's_model_in_W/(m_K)": 0.65, "lattice_thermal_conductivity_at_300_K_by_Slack's_formula_in_W/(m_K)": 0.5}, "notes_on_the_results": {"notes": ["Sound, from the elastic constants by VASP's optB86b-vdW: in a polycrystal 3.50 km/s lengthwise and 1.86 in shear, from a bulk modulus of 25.5 GPa, a shear modulus of 11.6 GPa and a density of 3.35 g/cm³. Its acoustic impedance is 11.7 MRayl.", "The three waves' speeds in km/s are 5.09, 1.75 and 1.34 along a; 3.36, 1.97 and 1.50 along b; 3.22, 1.89 and 1.84 along c. Over all directions they range from 1.28 to 5.10.", "Debye temperature: 245 K, from a mean speed of 1.99 km/s, which is over the single crystal's directions and weights the slowest waves most.", "Cahill's model gives 0.65 W/(m K) at 300 K for the conductivity that its lattice would have as a glass, which is roughly the least that it could have.", "Slack's formula gives 0.52 W/(m K) at 300 K, for 16 atoms in the primitive cell and a Grüneisen parameter of 1.79, which is only guessed from Poisson's ratio, 0.30. No scattering of phonons was calculated. That is under the value for a glass, so one of the two estimates has failed here."]}, "run_times": {"this_calculation": ["The learned potential PET-OMat, finite-difference Hessian to precondition DFT's relaxation, 9 runs (16 atoms): 9 to 10 s each on 4 vCPUs, summing to 86 s.", "VASP, optB86b-vdW relaxation in a fixed cell for the elastic constants, 9 runs (16 atoms, 72 k-points): from 2.2 min to 5.4 min (both of those: 4 steps) on 32 vCPUs, summing to 34 min.", "Together these used 18 vCPU-hours."]}}